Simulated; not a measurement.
{"material": "ScSb on SiGe(110)", "family": "metallic compounds on silicon and germanium", "design": {"semiconductor": "SiGe", "face": "(110)", "contact": "ScSb"}, "name": "ScSb on SiGe(110)", "semiconductor": "SiGe", "semiconductor_face": "(110)", "contact": "ScSb", "contact_structure": "relaxed from COD 1527139", "contact_space_group": "Fm-3m", "spin": "none, so any magnetic order is left out", "terminating_element": null, "segregated_element": null, "method": "Periodic cells of alternating semiconductor and contact, each with two interfaces and its own orientation of the contact, which takes the strain. The learned potential PET-MAD chose each cell's endings and arrangement. Our DFT code then relaxed all but the semiconductor's middle in r²SCAN (PAW, 480 eV). A barrier joins r²SCAN's Fermi level to the bulk's HSE06 band edges through the electrostatic potential in that middle, with spin–orbit coupling in the valence edge. It and the interface energy are means of the cell's two interfaces. The interface energy is against the bulk semiconductor and the strained contact, whose strain energy is the learned potential's, at the chemical potentials given, which are in the middle of any range that is left free, and against the pure element for any added atoms. That with no reservoir has each cell at the potentials that favour it least, of those that the two crystals allow. A relaxation has settled once its forces are under 0.12 eV/Å and the next step promises under 0.03 eV, or once they are under 0.35 eV/Å and two steps have gained under 0.03 eV.", "check_against_measurements": {"summary": "This method failed its comparison with measurements on such contacts. Against published barriers of 12 compound contacts on Si and Ge, half of them sputtered nitrides and most with one reading, it was 0.30 eV off (root mean square). The difference between two contacts was 0.36 eV off, which is worse than the 0.26 eV of predicting none, and had the right sign in only 7 of 18 pairs that differ by 0.2 eV or more. Three of the nitrides, including the worst miss, had an amorphous layer at the interface, which the calculation lacks, but it fails without them too. SiGe and interface energies are unchecked. So these values are this method's, and aren't known to be a real contact's.", "properties": {}}, "notes": ["every interface is clean and at 0 K; the search lets the outer 3 to 4 Å of each crystal mix, which for a reactive metal can take up most or all of the contact, as that may be only 11 Å thick", "the search is short and can miss the lowest arrangement, and the barriers have no image lowering or band bending", "the k-mesh is shifted to leave out the zone's centre, so states at a band's very edge aren't sampled; a negative barrier means that the Fermi level lies in the band, and its size is rough", "VASP supplied the band edges' small steps from the k-mesh to the true extrema, and the spin–orbit shift", "SiGe is an ordered crystal, which stands for the alloy with equal parts"], "caution": "Some of these results are doubtful; see the notes after them.", "electron_barrier_eV": 0.1, "hole_barrier_eV": 0.93, "hse06_band_gap_eV": 1.03, "interface_energy_J_per_m2": 0.11, "interface_energy_with_no_reservoir_J_per_m2": 1.6, "values_are": "means over the cells", "cells_without_a_result": 0, "barrier_standard_error_eV": 0.14, "barrier_standard_error_is": "from the 0.14 eV by which such a contact's cells usually scatter", "chemical_potentials_against_the_elements_eV": {"Si": 0.01, "Ge": 0.01, "Sc": -1.14, "Sb": -1.14}, "cells": [{"contact_face": "(110)", "contact_strains_percent": [-5.7, -5.7], "area_angstrom2": 43.5, "formula": "Ge26Sb10Sc17Si23", "electron_barrier_eV": 0.1, "hole_barrier_eV": 0.93, "interface_energy_J_per_m2": 0.11, "rough_electron_barriers_at_the_semiconductors_upper_and_lower_faces_from_the_field_in_its_middle_eV": [0.2, 0.0], "depth_of_the_deepest_atom_whose_bonding_differs_from_the_bulks_angstrom": 4.0, "k_mesh": [4, 4, 1], "largest_force_eV_per_angstrom": 0.063, "relaxation_settled": true, "thickest_mixed_layer_angstrom": 2.0, "contact_atoms": 27, "contact_atoms_over_3.6_angstrom_from_the_semiconductors": 15, "structure_from_the_learned_potential": {"lattice_angstrom": [[3.921, 5.545, 0.0], [-3.921, 5.545, 0.0], [0.103, -5.492, 37.08]], "species": ["Sb", "Sb", "Sc", "Sc", "Ge", "Sc", "Sc", "Ge", "Si", "Sc", "Ge", "Si", "Si", "Ge", "Si", "Si", "Ge", "Ge", "Si", "Si", "Ge", "Ge", "Si", "Si", "Ge", "Ge", "Si", "Si", "Ge", "Ge", "Si", "Si", "Ge", "Ge", "Si", "Si", "Ge", "Ge", "Si", "Si", "Ge", "Ge", "Si", "Si", "Ge", "Ge", "Ge", "Ge", "Si", "Si", "Si", "Si", "Ge", "Ge", "Sc", "Sc", "Ge", "Sc", "Ge", "Sc", "Sc", "Sc", "Sb", "Sb", "Sc", "Sc", "Sb", "Sb", "Sc", "Sc", "Sb", "Sb", "Sc", "Sc", "Sb", "Sb"], "cartesian_positions_angstrom": [[-1.926, 7.08, -14.219], [2.121, 7.094, -14.207], [-1.821, 4.313, -14.172], [2.023, 4.324, -14.078], [0.139, 9.911, -12.25], [0.109, 7.18, -12.213], [0.1, 1.559, -12.001], [0.042, 4.382, -12.016], [2.085, 3.455, -11.171], [-2.016, 4.233, -10.257], [2.028, 7.087, -9.955], [3.244, 5.059, -9.988], [0.138, 5.675, -9.831], [-1.995, 6.962, -9.818], [-1.909, 2.753, -7.858], [-1.946, 8.268, -7.833], [0.058, 4.186, -7.864], [-0.006, 9.669, -7.838], [-3.909, 5.536, -5.896], [-0.009, 5.549, -5.891], [-1.967, 6.922, -5.865], [1.968, 6.916, -5.877], [-1.96, 8.317, -3.921], [-1.96, 2.772, -3.921], [0.0, 9.703, -3.921], [0.0, 4.158, -3.921], [0.0, 0.0, -1.96], [0.0, 5.545, -1.96], [-1.96, 6.931, -1.96], [1.96, 6.931, -1.96], [-1.96, 8.317, 0.0], [-1.96, 2.772, 0.0], [0.0, 9.703, 0.0], [0.0, 4.158, 0.0], [-3.921, 5.545, 1.96], [0.0, 5.545, 1.96], [-1.96, 6.931, 1.96], [1.96, 6.931, 1.96], [1.96, 2.772, 3.921], [-1.96, 2.772, 3.921], [0.0, 9.703, 3.921], [0.0, 4.158, 3.921], [-3.903, 5.542, 5.903], [0.005, 5.53, 5.87], [-1.949, 6.934, 5.885], [1.97, 6.912, 5.874], [-0.148, 4.142, 7.82], [-0.05, 9.728, 7.88], [-2.057, 8.365, 7.84], [1.572, 7.958, 8.014], [0.27, 6.233, 9.086], [0.203, 0.07, 9.842], [-1.834, 7.128, 9.918], [2.302, 7.106, 10.189], [-1.468, 4.236, 10.311], [1.833, 4.278, 10.359], [0.206, 9.882, 11.955], [0.182, 7.046, 12.04], [0.177, 4.35, 12.316], [0.226, 1.677, 12.295], [-1.79, 4.404, 14.08], [2.181, 4.405, 14.058], [-1.683, 7.173, 14.28], [2.091, 7.173, 14.272], [0.208, 7.164, 16.481], [0.199, 1.623, 16.375], [0.188, 9.939, 16.34], [0.21, 4.396, 16.346], [-1.749, 4.39, 18.512], [2.154, 4.391, 18.553], [-1.799, 7.164, 18.57], [2.2, 7.163, 18.576], [0.196, 7.158, 20.662], [0.205, 1.62, 20.766], [0.223, 9.936, 20.73], [0.18, 4.389, 20.754]]}, "structure_relaxed_in_r2scan": {"lattice_angstrom": [[3.921, 5.545, 0.0], [-3.921, 5.545, 0.0], [0.087, -5.532, 36.962]], "species": ["Sb", "Sb", "Sc", "Sc", "Ge", "Sc", "Sc", "Ge", "Si", "Sc", "Ge", "Si", "Si", "Ge", "Si", "Si", "Ge", "Ge", "Si", "Si", "Ge", "Ge", "Si", "Si", "Ge", "Ge", "Si", "Si", "Ge", "Ge", "Si", "Si", "Ge", "Ge", "Si", "Si", "Ge", "Ge", "Si", "Si", "Ge", "Ge", "Si", "Si", "Ge", "Ge", "Ge", "Ge", "Si", "Si", "Si", "Si", "Ge", "Ge", "Sc", "Sc", "Ge", "Sc", "Ge", "Sc", "Sc", "Sc", "Sb", "Sb", "Sc", "Sc", "Sb", "Sb", "Sc", "Sc", "Sb", "Sb", "Sc", "Sc", "Sb", "Sb"], "cartesian_positions_angstrom": [[-1.917, 7.16, -14.163], [2.091, 7.168, -14.142], [-1.825, 4.39, -14.115], [2.019, 4.393, -14.027], [0.176, 9.91, -12.204], [0.086, 7.19, -12.127], [0.069, 1.566, -11.962], [0.011, 4.39, -11.994], [2.073, 3.486, -11.12], [-2.001, 4.214, -10.189], [1.995, 7.091, -9.925], [3.264, 5.092, -9.953], [0.129, 5.648, -9.764], [-2.005, 6.971, -9.832], [-1.934, 2.735, -7.811], [-1.946, 8.244, -7.836], [0.046, 4.155, -7.829], [-0.012, 9.66, -7.812], [-3.906, 5.538, -5.882], [-0.012, 5.539, -5.878], [-1.963, 6.922, -5.858], [1.964, 6.904, -5.854], [-1.96, 8.317, -3.921], [-1.96, 2.772, -3.921], [0.0, 9.703, -3.921], [0.0, 4.158, -3.921], [0.0, 0.0, -1.96], [0.0, 5.545, -1.96], [-1.96, 6.931, -1.96], [1.96, 6.931, -1.96], [-1.96, 8.317, 0.0], [-1.96, 2.772, 0.0], [0.0, 9.703, 0.0], [0.0, 4.158, 0.0], [-3.921, 5.545, 1.96], [0.0, 5.545, 1.96], [-1.96, 6.931, 1.96], [1.96, 6.931, 1.96], [1.96, 2.772, 3.921], [-1.96, 2.772, 3.921], [0.0, 9.703, 3.921], [0.0, 4.158, 3.921], [-3.885, 5.547, 5.891], [0.033, 5.502, 5.892], [-1.912, 6.916, 5.87], [1.984, 6.91, 5.865], [-0.083, 4.084, 7.817], [-0.021, 9.727, 7.881], [-1.987, 8.299, 7.831], [1.621, 7.975, 7.983], [0.24, 6.247, 9.022], [0.147, 0.073, 9.841], [-1.853, 7.09, 9.928], [2.242, 7.083, 10.161], [-1.559, 4.205, 10.216], [1.806, 4.238, 10.287], [0.165, 9.893, 11.946], [0.135, 7.09, 11.996], [0.122, 4.381, 12.25], [0.194, 1.674, 12.227], [-1.837, 4.454, 14.092], [2.12, 4.456, 14.07], [-1.729, 7.225, 14.23], [2.075, 7.224, 14.208], [0.182, 7.204, 16.404], [0.162, 1.661, 16.331], [0.158, 9.978, 16.322], [0.175, 4.431, 16.308], [-1.773, 4.429, 18.496], [2.118, 4.429, 18.521], [-1.812, 7.2, 18.506], [2.161, 7.2, 18.524], [0.161, 7.194, 20.634], [0.182, 1.65, 20.703], [0.195, 9.966, 20.67], [0.161, 4.42, 20.704]]}}], "notes_on_the_results": {"notes": ["at electron barriers under 0.13 eV the Fermi level is inside r²SCAN's own conduction band, whose electrons may hold the barrier up", "in its cell the two crystals have mixed, so the interface isn't abrupt: the barrier there is that of the mixed layer found, and not of the contact's own crystal and face, and the interface energy includes the heat of that reaction, as far as this thin cell and short search let it go", "the search could add or remove atoms at the chemical potentials given, as if from a reservoir, and the interface energy includes what that gained; had the two crystals been their only source, with pure elements left over, the same cells would give 1.60 J/m², or less if those elements reacted in turn"]}, "run_times": ["structure search with the learned potential PET-MAD, 4 runs (76 to 192 atoms): 308 to 975 s each on 16 vCPUs (AMD EPYC, Intel Xeon).", "r²SCAN relaxation in our DFT code (76 atoms): 55 s on 16 vCPUs (AMD EPYC).", "r²SCAN single point in our DFT code (76 atoms): 238 s on 16 vCPUs (AMD EPYC)."]}